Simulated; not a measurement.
{"formula": "WMoRu6", "space_group": "P-6m2", "property": "band gap", "method": {"name": "HSE06, without phonons or spin–orbit coupling", "program": "dft", "known_error": "In our tests HSE06 closed several narrow gaps, of up to 0.3 eV, and an optical one of 0.75 eV. A zero can also be false where the real crystal has a lower symmetry."}, "values": {"band_gap_eV": 0.0, "band_gap_with_spin_orbit_eV": null}, "structure": {"cell": {"a": 5.466, "c": 4.331}, "sites": [["W", "1a", 0, 0, 0], ["Mo", "1d", "1/3", "2/3", 0.5], ["Ru", "3j", 0.4996, 0.5004, 0], ["Ru", "3k", 0.8331, 0.1669, 0.5]], "relaxed_in": "r²SCAN", "starting_structure": "a calculated one from the Open Quantum Materials Database"}, "ground_state": {"method": "r²SCAN", "program": "dft", "energy_above_hull_meV_per_atom": 0, "band_gap_eV": 0.0, "band_gap_with_spin_orbit_eV": 0.0, "magnetic_order": "none"}, "notes_on_the_results": {"notes": ["HSE06 with spin–orbit coupling wasn't run, since so plain a metal would have no gap with it either."]}, "run_times": {"this_property": ["HSE06 single point with band energies (8 atoms, 175 k-points, bands at 12 k-points): 47 s on 16 vCPUs (AMD EPYC)."]}}